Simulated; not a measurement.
{"film": "Ir", "face": "Ir(111)", "precursor": "Ir(acac)(CO)2", "co_reactants": ["H2"], "abbreviations": {"Hacac": "acetylacetone (enol), C5H8O2", "acac": "acetylacetonate, C5H7O2"}, "about": "A calculated cycle of thermal atomic layer deposition (ALD), in growth on one face of the film itself, so it says nothing of nucleation on another material. Its values are calculated, and use a measurement only where they say so. The precursor and the process may never have been tried, and volatility wasn't calculated. * marks an adsorbed species, (g) a gas and (s) a solid. Formulas show which atoms are joined, and no multiple bonds.", "caveat": "In rev-vdW-DF2's tests of this slab with Cl, CO and an adatom, a finer k-mesh than the energies' moved an energy of adsorption by up to 0.02 eV (1.0%), a wider cell (where the site was the same) by 0.05 eV (2.3%), and more held layers by 0.06 eV (2.9%), where the percentages are of those energies' mean size.", "series": ["Thermal ALD on Ir(111) with H2, in which the metal's precursor changes", "Thermal ALD on Ir(111) from Ir(acac)(CO)2, in which the co-reactant changes", "Thermal ALD from Ir(acac)(CO)2 and H2, in which the film or its face changes"], "conditions": "Ir(acac)(CO)2 at 10 Pa for 2 s, then H2 at 100 Pa for 10 s, each followed by 5 s in vacuum.", "method": {"slab": "The slab was cut from the crystal at rev-vdW-DF2's lattice (a = 3.859 Å), and is 11.1 Å thick, with its lowest 67% of atoms held.", "dft": "Plane-wave PAW DFT in our DFT code. Each adsorbed fragment and each step was calculated alone on a slab about 11 to 14 Å wide. Learned potentials proposed poses and paths, and rev-vdW-DF2 gave the structures and the adsorbates' harmonic vibrations. r²SCAN+rVV10, optB88-vdW and RPBE are single points on those. optB88-vdW is close kin to rev-vdW-DF2, so their agreement shows little. RPBE has no dispersion, and can leave a molecule unbound on those structures, which acts as a false barrier to its landing, so its kinetics means little for bulky precursors.", "network": "The steps were listed by rule: the loss of each ligand, the scissions of small fragments, chosen transfers of H and of ligands, and the ways to volatile products. A step outside that list may be faster. A metal complex or silane that any of our cycles doses is taken only in the pose in which it lands, even where a step makes it on the face. Some have a form that is lower by 0.2 to about 2 eV, so such a step can be far too slow. A larger ligand breaks down only by the one or two routes that a rough search with the learned potential PET-MAD found easiest, and takes H in one order. That choice matters: for one Ru precursor, adding other cycles' carbon fragments cut the growth 7 to 600 times, and the precursor's own deposition thousands of times.", "rates": "Harmonic transition-state theory, on the adsorbates' own modes less a saddle's lowest, with those under 50 cm⁻¹ raised to that, and ideal gases with their full entropy. There's no tunnelling, and equivalent paths count once. Diffusion and a molecule's landing in its adsorbed state are assumed to have no barrier. An atom joins or leaves a solid, with no barrier, as a bare adatom. On a flat face a lone one usually lies well above the solid, so the last ligand may leave more easily at a real step or island. A metal atom can also do so with one of the face's O, as at a kink, and in a further run with one halogen. Either can give etching, which may or may not be real. Where DFT's layers of a compound film's own elements, or of Al or Zn, gather into islands, atoms also pass straight between those and the solids, which can speed etching as well as growth, though a step's values are a lone adatom's. Other atoms first have to leave theirs.", "simulation": "Our own mean-field rate equations, with 15 sites a nm² and nothing fitted to measurements, ran from the clean face for up to 100 cycles. Residues can go on building up for thousands, so even a growth that isn't marked as still changing may later fall, or stop. By-products never return, one with a metal, Si or B but no C or H leaves no faster than its vapour pressure in that functional allows (where it isn't also a reactant, and the calculated solids and 100 Pa of O2 can make it up; RPBE's is often many powers of ten above the others', and can give false etching), and the face keeps its structure. In a cycle, residues stay on top and block the face, and a solid that their chemical potentials favour is only noted. The precursor was also run by itself, on the steps that all its cycles on this face share, and once more with its metal's carbides, nitrides, oxides and phosphides free to grow and one atomic layer of the film within reach. Any carbon of its own can also become graphite, with no barrier, in a third such run, and in no other. In those three its own O, and its N except on a nitride, are crowded as its other fragments are. No other solid has a surface of its own, so the model can miss the growth of an oxide that ends a real window. The cycles ended sooner only where they repeated exactly, or were very slow to integrate. Any others are marked as still changing if their deposit varied by over 5% plus 0.005 atoms a nm² in the last 30, unless they swing. A swing's mean can depend on the time steps. Bare foreign adatoms that are under 1e-20 a site name no solid, unless the face also holds islands of them, or bare carbon chains.", "crowding": "A fragment's binding weakens as in DFT's layers of it, or of one with the same two or more atoms other than H, and steeply beyond the densest, which a small cell can make too sharp for a large ligand. Any other, and NH3, is raised by the layer's spreading pressure times its van der Waals footprint, and if it's volatile by at most its binding. Any attraction in DFT's layers is left out, unless single atoms gather into islands. A gas with a calculated vapour pressure counts as volatile above 1e-4 Pa, a sharp switch that can itself start or stop the growth. Only this cycle's own layers lend their curves, so another cycle on this face may crowd the same fragment differently. A molecule that may lie on top of the layer takes almost no room, so one that evaporates slowly can pile up past a layer. A metal complex's saddle is raised as its reactants are, and any other by the mean of its two sides. There are no hydrogen bonds between unlike species, so NH3 and H2O are hindered too much. In 5678 of our rev-vdW-DF2 calculations of a fragment or a saddle in a layer of another, made after this rule was chosen, the mean rise was 0.52 eV, and 0.80 eV by this rule, whose mean error was 0.50 eV (77% of the rises' mean size). 40% of those layers were of O, CO, Cl or F, and 75% on pure metals. A full layer can jam, since a step's products need their whole size in it, which can give a false lack of growth. Growth can be very sensitive to those sizes: making one residue 7% smaller cut one cycle's a hundredfold, and giving fragments that differ only in H their own sizes, in place of one, moved some onsets by over 200 K, in several functionals alike. The model also assumes that H crowds only H, that bare metal atoms crowd only each other, that a co-reactant's own O, N, halogen, Si, B, Al or Zn species crowd only each other (but for O beside a halide or oxide precursor), and that all the rest crowd each other. In DFT's layers those groups do crowd each other. The assumption stands in for a real layer's defects and for reactions on top of it, so the groups' amounts can add up to more than a real face holds. One further run has a single group. Where a layer was calculated in two cells, and its lone fragment binds more strongly in the wider one than in the narrower, that gain is left out, as is any smaller repulsion."}, "checks_against_measurements": ["This model missed our pass mark against published processes (70% of each outcome right, and temperatures within 50 K, better than guessing their median and 75% in order). So did an earlier version, whose cases guided its changes. It ran at its own doses, on flat faces, and is fitted to no case, but wasn't built blind to any. Growth counted, self-limited or not, at any temperature that the paper tried, unless one foreign solid stayed favoured. The figures are rev-vdW-DF2's. Its new cases are too few for a pass. Of 6 processes that grew the metal, it grew it in 3, but all of those are just old cases with one more dose. In 6 that grew an oxide or a nitride, it grew no metal, but nothing else either. For 7 precursors, its temperatures of decomposition were a mean 219 K from the published ones (42% of the absolute temperature; +162 K with its sign), or 120 K (23%; +40 K) if their carbon can become graphite, against 85 K for guessing their median. Many of the published ones are only upper bounds, and one is disputed. On the old cases, which are no test of the changes, it grew the metal in 19 of the 24 that did (RPBE in 4, and rev-vdW-DF2 in 2 if every adsorbate crowds every other), and wrongly in 3 of the 11 that didn't. It was off by 78 K (16%; +58 K) in 18 lowest reported temperatures of growth, against 47 K for guessing, and by 267 K (50%; +255 K) in 8 of decomposition, or 126 K (24%; +37 K) with graphite, against 86 K. Temperatures outside 50 to 650 °C count as those ends, and without graphite 9 of the 15 precursors didn't decompose below 650 °C. Most of the processes that grew the metal burn the ligands of Ru, Rh or Ir, and none confirms the model's growth from a chloride, or of a silicide or an aluminide.", "Against the tabulated enthalpies of 26 whole reactions of 12 precursors (halides, carbonyls and RuO₄), for each molecule of precursor, the mean absolute error was 1.57 eV (47% of the mean size) in rev-vdW-DF2, 1.59 (47%) in r²SCAN+rVV10, 1.94 (57%) in optB88-vdW and 1.76 (52%) in RPBE. Every one was too far uphill in every method, so the methods' spread doesn't show this error. VASP repeated three of them in all but RPBE, and was a further 0.05 to 0.36 eV uphill (2% to 13% of the error). In rev-vdW-DF2, 93 differences between them of over 0.3 eV (5.1 on average) were 15% off, and 95% had the right sign. So rev-vdW-DF2 missed our pass mark (0.5 eV and 15%). For 3 that burn two precursors' ligands, the mean absolute error was 5.53 eV (8.9% of the mean size) in rev-vdW-DF2, 4.46 (7.1%) in r²SCAN+rVV10, 5.67 (9.1%) in optB88-vdW and 4.88 (7.8%) in RPBE. So rev-vdW-DF2 missed our pass mark (the same).", "Against 15 barriers of small molecules on Ru, Rh, Ir and NiAl, derived from measurements (three are those of functionals that match molecular beams, one of them RPBE), the mean absolute error was 0.41 eV (46% of the mean size) in rev-vdW-DF2, 0.50 (55%) in r²SCAN+rVV10, 0.35 (39%) in optB88-vdW and 0.16 (18%) in RPBE. On average rev-vdW-DF2 put the 7 from the gas 0.56 eV (77%) too low, the 5 splittings on the surface 0.29 eV (31%) too low and the 3 recombinations 0.28 eV (22%) too high. In rev-vdW-DF2, 29 differences between them of over 0.2 eV (0.87 on average) were 58% off, and 86% had the right sign. So rev-vdW-DF2 missed our pass mark (0.2 eV and 25%, with differences under 50% off and 85% right in sign). RPBE met it. Trends between faces are barely tested. No measured case had a halogen, a precursor or a large ligand, or was on Mo or a silicide.", "Against 9 binding energies of H, O and small molecules on Ru, Rh and Ir, derived from measurements, the mean absolute error was 0.33 eV (29% of the mean size) in rev-vdW-DF2, 0.49 (43%) in r²SCAN+rVV10, 0.33 (29%) in optB88-vdW and 0.29 (25%) in RPBE. In rev-vdW-DF2, all of them were too strong. RPBE's error is mostly that of NH₃ and two alkanes, which it binds too weakly or not at all. In rev-vdW-DF2, 7 differences between them of over 0.2 eV (0.61 on average) were 25% off, and 100% had the right sign. So rev-vdW-DF2 missed our pass mark (0.2 eV and 25%, with differences under 50% off and 85% right in sign). Trends between faces are barely tested. No measured case had a halogen, a precursor or a large ligand, or was on Mo or a compound."], "this_network": {"fragments": 51, "steps": {"with a saddle": 77, "with an estimated top": 2}, "layers": 11}, "how_steps_are_given": "Each functional's list is the reaction energy and the barrier (electronic, in eV), and log10 of the rate constant per second at 200, 300 and 400 °C. All are for the bare face, and count from reactants that lie apart, so crowding changes them. A rate is the constant times each reactant's coverage, and a landing's is for one site at its dose's pressure. The bonds and the prefactor are rev-vdW-DF2's, and the prefactor goes with the electronic barrier at 300 °C. The lists of fastest steps rank only scissions, chosen transfers and desorption, and not additions or most other reverse steps, which may be faster.", "cycle": {"simulation": "rev-vdW-DF2's at 150 °C", "outcome": "self-limited growth", "its last cycle's balance for each Ir atom, to two figures, without traces but with side reactions, which an endless supply of gas can make huge": "Ir(acac)(CO)2(g) + 2.5 H2(g) → Ir(s) + 4 CO(g) + 3 CH4(g)", "route": "One closed route along that cycle's net flows, for one unit of Ir. Others run beside it, so its net reaction needn't be the balance.", "net": {"reaction": "Ir(acac)(CO)2(g) + 5/2 H2(g) → Ir(s) + 4 CO(g) + 3 CH4(g)", "electronic energy, and free energy at 200, 300 and 400 °C with each gas at 1 bar, in eV": {"rev-vdW-DF2": [1.27, -1.39, -1.94, -2.48], "r²SCAN+rVV10": [1.28, -1.38, -1.93, -2.47], "optB88-vdW": [1.21, -1.44, -2.0, -2.54], "RPBE": [0.5, -2.16, -2.71, -3.25]}, "agreement": "The functionals agree on the sign at 300 °C, where they differ by up to 0.78 eV, or 36% of its mean size.", "by_other_methods": {"about": "Enthalpy at 298 K, partly from measurement. The gases and the solid's free atoms are in each method, in Gaussians, with rev-vdW-DF2's vibrations. The atoms condense by their elements' measured enthalpies of sublimation (CRC Handbook, 2000), and a compound forms from its elements in rev-vdW-DF2. It has no spin–orbit coupling, whose lowering of a heavy atom would put deposition further downhill. No rate or simulation uses it. Against the tabulated enthalpies of 12 reductions of gaseous halides and oxides by H₂, the mean absolute error was 0.46 eV (20% of the mean size) in ωB97M-V, 0.55 (23%) in ωB97M(2) and 0.35 (15%) in CCSD(T). So ωB97M-V missed our pass mark (0.5 eV and 15%). On the 26 reactions by which the slabs' methods were checked, the mean absolute error was 0.72 eV (21% of the mean size) in ωB97M-V, 0.85 (25%) in ωB97M(2) and 0.32 (9.4%) in CCSD(T). On the 3 that burn ligands, the mean absolute error was 1.68 eV (2.7% of the mean size) in ωB97M-V, 1.68 (2.7%) in ωB97M(2) and 0.32 (2.1%) in CCSD(T) (on the 1 that gave a value). No scored case had Rh or Ir.", "enthalpy_at_25_°C_eV": {"CCSD(T)": 0.03, "ωB97M-V": -0.17, "ωB97M(2)": 0.53}}}, "doses": [{"dose": "Ir(acac)(CO)2", "sum": "Ir(acac)(CO)2(g) + CO* → Ir(s) + CH3C(C)O* + 4 CO(g) + 3/2 H2(g) + CH*", "steps": [{"step": "Ir(acac)(CO)2(g) → Ir(acac)(CO)2*", "rev-vdW-DF2": [-2.99, 0.0, 3.6, 3.6, 3.6], "r²SCAN+rVV10": [-3.57, 0.0, 3.6, 3.6, 3.6], "optB88-vdW": [-3.0, 0.0, 3.6, 3.6, 3.6], "RPBE": [-0.96, 0.0, 3.6, 3.6, 3.6]}, {"step": "Ir(acac)(CO)2* → Ir(CH3C(O)CC(CH3)O)(CO)2* + H*", "rev-vdW-DF2": [-0.22, 1.02, 3.0, 4.6, 5.7], "r²SCAN+rVV10": [-0.32, 0.99, 3.4, 4.9, 6.0], "optB88-vdW": [-0.03, 1.22, 0.9, 2.8, 4.2], "RPBE": [0.31, 1.53, -2.5, 0.1, 1.9], "bonds_at_the_saddle": "C–H 1.48 Å", "log10_prefactor": 13.6}, {"step": "Ir(CH3C(O)CC(CH3)O)(CO)2* → Ir(CO)2* + CH3C(O)CC(CH3)O*", "rev-vdW-DF2": [0.18, 0.43, 8.7, 9.6, 10.2], "r²SCAN+rVV10": [0.18, 0.46, 8.4, 9.3, 10.0], "optB88-vdW": [0.09, 0.34, 9.6, 10.4, 10.9], "RPBE": [-0.28, 0.17, 11.5, 11.9, 12.2], "bonds_at_the_saddle": "Ir–C 2.60 Å", "log10_prefactor": 13.4}, {"step": "CH3C(O)CC(CH3)O* → CH3C(C)O* + CH3CO*", "rev-vdW-DF2": [-0.19, 0.73, 5.0, 6.3, 7.1], "r²SCAN+rVV10": [-0.17, 0.74, 4.9, 6.2, 7.1], "optB88-vdW": [-0.17, 0.83, 4.0, 5.4, 6.4], "RPBE": [-0.48, 0.88, 3.5, 5.0, 6.0], "bonds_at_the_saddle": "C–C 1.90 Å", "log10_prefactor": 12.7}, {"step": "Ir(CO)2* → Ir(CO)* + CO*", "rev-vdW-DF2": [-0.04, 0.29, 9.3, 9.8, 10.2], "r²SCAN+rVV10": [-0.11, 0.22, 10.0, 10.4, 10.7], "optB88-vdW": [-0.03, 0.3, 9.2, 9.7, 10.1], "RPBE": [0.04, 0.43, 7.8, 8.6, 9.2], "bonds_at_the_saddle": "Ir–C 2.98 Å", "log10_prefactor": 12.4}, {"step": "CH3CO* → CH2CO* + H*", "rev-vdW-DF2": [0.23, 0.95, 3.2, 4.7, 5.8], "r²SCAN+rVV10": [0.11, 0.88, 3.9, 5.4, 6.4], "optB88-vdW": [0.33, 1.08, 1.8, 3.5, 4.8], "RPBE": [0.49, 1.19, 0.6, 2.6, 4.0], "bonds_at_the_saddle": "C–H 1.48 Å", "log10_prefactor": 13.1}, {"step": "CH2CO* → CHCO* + H*", "rev-vdW-DF2": [-0.23, 0.38, 10.8, 11.3, 11.7], "r²SCAN+rVV10": [-0.17, 0.45, 10.1, 10.7, 11.2], "optB88-vdW": [-0.22, 0.42, 10.3, 10.9, 11.4], "RPBE": [-0.35, 0.26, 12.1, 12.4, 12.6], "bonds_at_the_saddle": "C–H 1.43 Å", "log10_prefactor": 14.7}, {"step": "CHCO* → CO* + CH*", "rev-vdW-DF2": [-1.31, 0.41, 9.4, 10.1, 10.6], "r²SCAN+rVV10": [-1.49, 0.37, 9.9, 10.5, 10.9], "optB88-vdW": [-1.3, 0.44, 9.2, 9.9, 10.4], "RPBE": [-1.37, 0.39, 9.6, 10.3, 10.8], "bonds_at_the_saddle": "C–C 1.66 Å", "log10_prefactor": 13.7}, {"step": "Ir(CO)* → Ir* + CO*", "rev-vdW-DF2": [0.11, 0.48, 7.4, 8.2, 8.8], "r²SCAN+rVV10": [0.08, 0.45, 7.6, 8.4, 9.0], "optB88-vdW": [0.12, 0.52, 6.9, 7.9, 8.5], "RPBE": [0.26, 0.73, 4.7, 6.0, 7.0], "bonds_at_the_saddle": "Ir–C 2.27 Å", "log10_prefactor": 12.4}, {"step": "CO* → CO(g)", "times": "4", "rev-vdW-DF2": [2.18, 2.18, -6.5, -2.7, 0.0], "r²SCAN+rVV10": [2.43, 2.43, -9.2, -4.8, -1.8], "optB88-vdW": [2.13, 2.13, -6.0, -2.3, 0.4], "RPBE": [1.8, 1.8, -2.5, 0.7, 2.9], "log10_prefactor": 16.5}, {"step": "2 H* → H2*", "times": "3/2", "rev-vdW-DF2": [0.96, 1.01, 4.0, 6.0, 7.3], "r²SCAN+rVV10": [1.18, 1.19, 2.2, 4.4, 6.0], "optB88-vdW": [0.88, 0.95, 4.7, 6.5, 7.8], "RPBE": [0.77, 0.93, 4.9, 6.7, 7.9], "bonds_at_the_saddle": "H–H 0.76 Å", "log10_prefactor": 14.9}, {"step": "H2* → H2(g)", "times": "3/2", "rev-vdW-DF2": [0.05, 0.05, 11.1, 11.0, 11.0], "r²SCAN+rVV10": [0.06, 0.06, 11.0, 10.9, 10.9], "optB88-vdW": [0.06, 0.06, 11.0, 10.9, 10.9], "RPBE": [-0.02, 0.0, 11.8, 11.6, 11.5], "log10_prefactor": 11.4}, {"step": "Ir* → Ir(s)", "reaction_energy_eV": {"rev-vdW-DF2": -1.83, "r²SCAN+rVV10": -1.93, "optB88-vdW": -1.73, "RPBE": -1.72}}]}, {"dose": "H2", "sum": "CH3C(C)O* + 4 H2(g) + CH* → 3 CH4(g) + CO*", "steps": [{"step": "H2(g) → H2*", "times": "4", "rev-vdW-DF2": [-0.05, 0.0, 5.8, 5.7, 5.7], "r²SCAN+rVV10": [-0.06, 0.0, 5.8, 5.7, 5.7], "optB88-vdW": [-0.06, 0.0, 5.8, 5.7, 5.7], "RPBE": [0.02, 0.02, 5.8, 5.7, 5.7]}, {"step": "H2* → 2 H*", "times": "4", "rev-vdW-DF2": [-0.96, 0.06, 10.7, 10.8, 10.9], "r²SCAN+rVV10": [-1.18, 0.0, 11.3, 11.3, 11.3], "optB88-vdW": [-0.88, 0.07, 10.6, 10.7, 10.8], "RPBE": [-0.77, 0.16, 9.6, 9.9, 10.1], "bonds_at_the_saddle": "H–H 0.76 Å", "log10_prefactor": 11.3}, {"step": "CH3C(C)O* + H* → CH3C(C)OH*", "rev-vdW-DF2": [-0.22, 0.22, 10.3, 10.7, 11.0], "r²SCAN+rVV10": [-0.2, 0.29, 9.6, 10.1, 10.4], "optB88-vdW": [-0.16, 0.28, 9.7, 10.2, 10.5], "RPBE": [-0.08, 0.29, 9.5, 10.0, 10.4], "bonds_at_the_saddle": "O–H 1.36 Å", "log10_prefactor": 12.6}, {"step": "CH3C(C)OH* + H* → CH3C(CH)OH*", "rev-vdW-DF2": [0.6, 0.7, 4.5, 5.8, 6.8], "r²SCAN+rVV10": [0.58, 0.69, 4.8, 6.0, 7.0], "optB88-vdW": [0.59, 0.73, 4.7, 6.0, 6.9], "RPBE": [0.76, 0.76, 2.9, 4.5, 5.6], "bonds_at_the_saddle": "C–H 1.39 Å", "log10_prefactor": 12.0}, {"step": "CH3C(CH)OH* → CH3C(CH)O* + H*", "rev-vdW-DF2": [-0.52, 0.54, 10.5, 11.2, 11.6], "r²SCAN+rVV10": [-0.52, 0.66, 9.2, 10.0, 10.7], "optB88-vdW": [-0.59, 0.54, 10.4, 11.1, 11.6], "RPBE": [-0.68, 0.33, 12.8, 13.0, 13.1], "bonds_at_the_saddle": "O–H 1.42 Å", "log10_prefactor": 15.9}, {"step": "CH3C(CH)O* → CH3CO* + CH*", "rev-vdW-DF2": [-0.5, 0.61, 6.7, 7.7, 8.4], "r²SCAN+rVV10": [-0.59, 0.6, 6.7, 7.8, 8.5], "optB88-vdW": [-0.45, 0.69, 5.8, 7.0, 7.8], "RPBE": [-0.42, 0.76, 5.1, 6.4, 7.3], "bonds_at_the_saddle": "C–C 1.77 Å", "log10_prefactor": 13.1}, {"step": "CH3CO* → CH2CO* + H*", "values": "as above"}, {"step": "CH2CO* → CHCO* + H*", "values": "as above"}, {"step": "CHCO* → CO* + CH*", "values": "as above"}, {"step": "CH* + H* → CH2*", "times": "3", "rev-vdW-DF2": [0.74, 0.82, 3.5, 5.1, 6.3], "r²SCAN+rVV10": [0.85, 0.91, 2.5, 4.3, 5.6], "optB88-vdW": [0.67, 0.78, 3.9, 5.5, 6.5], "RPBE": [0.67, 0.77, 4.0, 5.5, 6.6], "bonds_at_the_saddle": "C–H 1.13 Å", "log10_prefactor": 12.3}, {"step": "CH2* + H* → CH3*", "times": "3", "rev-vdW-DF2": [0.09, 0.4, 8.4, 9.2, 9.7], "r²SCAN+rVV10": [0.17, 0.41, 8.4, 9.1, 9.7], "optB88-vdW": [0.0, 0.43, 8.1, 8.9, 9.5], "RPBE": [-0.06, 0.39, 8.6, 9.3, 9.8], "bonds_at_the_saddle": "C–H 1.51 Å", "log10_prefactor": 12.7}, {"step": "CH3* + H* → CH4*", "times": "3", "rev-vdW-DF2": [0.13, 0.71, 5.5, 6.8, 7.7], "r²SCAN+rVV10": [0.25, 0.75, 5.1, 6.5, 7.4], "optB88-vdW": [0.08, 0.77, 4.9, 6.3, 7.3], "RPBE": [-0.22, 0.69, 5.7, 7.0, 7.9], "bonds_at_the_saddle": "C–H 1.51 Å", "log10_prefactor": 13.0}, {"step": "CH4* → CH4(g)", "times": "3", "rev-vdW-DF2": [0.14, 0.14, 11.4, 11.5, 11.5], "r²SCAN+rVV10": [0.19, 0.19, 10.9, 11.0, 11.1], "optB88-vdW": [0.18, 0.18, 11.0, 11.1, 11.2], "RPBE": [-0.09, 0.0, 13.0, 13.1, 13.1], "log10_prefactor": 12.7}]}]}, "competing_reactions": {"fastest_steps_of_each_reactant_and_ligand": {"Ir(acac)(CO)2*": [{"step": "Ir(acac)(CO)2* → Ir(acac)(CO)* + CO*", "rev-vdW-DF2": [-0.07, 0.42, 7.6, 8.3, 8.8], "r²SCAN+rVV10": [-0.07, 0.35, 8.3, 8.9, 9.4], "optB88-vdW": [-0.08, 0.45, 7.3, 8.1, 8.6], "RPBE": [-0.33, 0.79, 3.7, 5.1, 6.1], "bonds_at_the_saddle": "Ir–C 2.91 Å", "log10_prefactor": 12.0}, {"step": "Ir(acac)(CO)2* → Ir(CH3C(O)CC(CH3)O)(CO)2* + H*", "values": "as above"}, {"step": "Ir(acac)(CO)2* → Ir(CO)2* + acac*", "note": "Its top is the highest of several saddles.", "rev-vdW-DF2": [0.35, 1.16, 0.5, 2.6, 4.1], "r²SCAN+rVV10": [0.35, 1.17, 0.5, 2.6, 4.0], "optB88-vdW": [0.43, 1.21, 0.0, 2.2, 3.7], "RPBE": [0.48, 1.47, -2.7, -0.1, 1.8], "bonds_at_the_saddle": "Ir–O 2.51 Å", "log10_prefactor": 12.8}, {"step": "Ir(acac)(CO)2* → Ir(acac)(CO)2(g)", "rev-vdW-DF2": [2.99, 2.99, -12.9, -7.4, -3.6], "r²SCAN+rVV10": [3.57, 3.57, -19.0, -12.5, -7.9], "optB88-vdW": [3.0, 3.0, -13.0, -7.5, -3.7], "RPBE": [0.96, 0.96, 8.7, 10.4, 11.5], "log10_prefactor": 18.9}], "H2*": [{"step": "H2* → H2(g)", "values": "as above"}, {"step": "H2* → 2 H*", "values": "as above"}], "acac*": [{"step": "acac* → CH3C(O)CC(CH3)O* + H*", "rev-vdW-DF2": [-0.39, 0.5, 9.4, 10.2, 10.7], "r²SCAN+rVV10": [-0.48, 0.52, 9.2, 10.0, 10.5], "optB88-vdW": [-0.36, 0.51, 9.2, 10.0, 10.6], "RPBE": [-0.46, 0.32, 11.2, 11.7, 12.0], "bonds_at_the_saddle": "C–H 1.48 Å", "log10_prefactor": 14.5}, {"step": "acac* → CH3C(CH)O* + CH3CO*", "rev-vdW-DF2": [-0.71, 0.39, 9.1, 9.8, 10.3], "r²SCAN+rVV10": [-0.8, 0.41, 9.0, 9.7, 10.2], "optB88-vdW": [-0.7, 0.37, 9.3, 10.0, 10.4], "RPBE": [-0.94, 0.36, 9.5, 10.1, 10.6], "bonds_at_the_saddle": "C–C 2.10 Å", "log10_prefactor": 13.2}], "CO*": [{"step": "CO* → CO(g)", "values": "as above"}, {"step": "CO* → C* + O*", "rev-vdW-DF2": [1.25, 3.12, -20.5, -14.8, -10.8], "r²SCAN+rVV10": [1.18, 3.24, -21.8, -15.9, -11.8], "optB88-vdW": [1.36, 3.23, -21.7, -15.8, -11.7], "RPBE": [1.66, 3.49, -24.5, -18.1, -13.6], "bonds_at_the_saddle": "C–O 1.82 Å", "log10_prefactor": 12.6}]}, "the_precursor_alone": {"about": "One dose and purge of the precursor on the clean face at 400 °C, in rev-vdW-DF2's simulation.", "gases_given_off_less_taken_up_per_nm2": {"CO(g)": 46, "H2(g)": 26, "C2H2(g)": 14, "Ir(acac)(CO)2(g)": -12, "CH2CO(g)": 0.66}, "left_on_each_nm2": {"C*": 3.1, "CH*": 1.4, "C2*": 0.85, "CHC*": 0.3}, "one_of_its_routes": "Ir(acac)(CO)2(g) → Ir(s) + 3/2 C2H2(g) + 4 CO(g) + 2 H2(g)", "steps": [{"step": "Ir(acac)(CO)2(g) → Ir(acac)(CO)2*", "values": "as above"}, {"step": "Ir(acac)(CO)2* → Ir(acac)(CO)* + CO*", "values": "as above"}, {"step": "Ir(acac)(CO)* → Ir(acac)* + CO*", "rev-vdW-DF2": [-0.04, 0.33, 8.7, 9.2, 9.6], "r²SCAN+rVV10": [-0.18, 0.22, 9.8, 10.1, 10.4], "optB88-vdW": [0.06, 0.34, 8.5, 9.1, 9.5], "RPBE": [0.39, 0.83, 3.3, 4.8, 5.9], "bonds_at_the_saddle": "Ir–C 2.63 Å", "log10_prefactor": 12.1}, {"step": "Ir(acac)* → Ir(CH3C(O)CC(CH3)O)* + H*", "rev-vdW-DF2": [-0.18, 0.9, 5.1, 6.5, 7.6], "r²SCAN+rVV10": [-0.25, 0.91, 4.9, 6.4, 7.5], "optB88-vdW": [-0.1, 0.95, 4.4, 6.0, 7.2], "RPBE": [0.08, 1.09, 3.0, 4.9, 6.1], "bonds_at_the_saddle": "C–H 1.50 Å", "log10_prefactor": 14.4}, {"step": "Ir(CH3C(O)CC(CH3)O)* → Ir* + CH3C(O)CC(CH3)O*", "rev-vdW-DF2": [0.32, 0.93, 3.7, 5.5, 6.7], "r²SCAN+rVV10": [0.33, 0.97, 3.3, 5.1, 6.4], "optB88-vdW": [0.27, 0.83, 4.8, 6.3, 7.4], "RPBE": [0.18, 0.78, 5.3, 6.7, 7.8], "bonds_at_the_saddle": "Ir–O 2.68 Å", "log10_prefactor": 13.6}, {"step": "CH3C(O)CC(CH3)O* → CH3C(C)O* + CH3CO*", "values": "as above"}, {"step": "CH3C(C)O* → CH3CO* + C*", "rev-vdW-DF2": [-0.16, 0.63, 5.1, 6.3, 7.0], "r²SCAN+rVV10": [-0.36, 0.52, 6.3, 7.2, 7.8], "optB88-vdW": [-0.11, 0.71, 4.3, 5.6, 6.5], "RPBE": [0.12, 0.95, 1.7, 3.4, 4.6], "bonds_at_the_saddle": "C–C 1.96 Å", "log10_prefactor": 11.8}, {"step": "CH3CO* → CH2CO* + H*", "times": "2", "values": "as above"}, {"step": "CH2CO* → CHCO* + H*", "times": "2", "values": "as above"}, {"step": "CHCO* → CO* + CH*", "times": "2", "values": "as above"}, {"step": "CO* → CO(g)", "times": "4", "values": "as above"}, {"step": "C* + H* → CH*", "rev-vdW-DF2": [-0.47, 0.63, 6.5, 7.6, 8.4], "r²SCAN+rVV10": [-0.37, 0.68, 6.0, 7.2, 8.1], "optB88-vdW": [-0.5, 0.66, 6.2, 7.3, 8.2], "RPBE": [-0.54, 0.62, 6.6, 7.7, 8.5], "bonds_at_the_saddle": "C–H 1.53 Å", "log10_prefactor": 13.2}, {"step": "2 CH* → C2H2*", "times": "3/2", "rev-vdW-DF2": [0.63, 1.26, -0.6, 1.8, 3.5], "r²SCAN+rVV10": [0.71, 1.31, -1.2, 1.3, 3.0], "optB88-vdW": [0.56, 1.23, -0.3, 2.0, 3.6], "RPBE": [0.58, 1.23, -0.3, 2.0, 3.6], "bonds_at_the_saddle": "C–C 2.33 Å", "log10_prefactor": 12.9}, {"step": "C2H2* → C2H2(g)", "times": "3/2", "rev-vdW-DF2": [3.06, 3.06, -14.7, -9.2, -5.3], "r²SCAN+rVV10": [3.38, 3.38, -18.1, -12.0, -7.7], "optB88-vdW": [2.89, 2.89, -13.0, -7.7, -4.0], "RPBE": [2.31, 2.31, -6.8, -2.6, 0.3], "log10_prefactor": 17.7}, {"step": "2 H* → H2*", "times": "2", "values": "as above"}, {"step": "H2* → H2(g)", "times": "2", "values": "as above"}, {"step": "Ir* → Ir(s)", "values": "as above"}]}, "by_thermodynamics": {"about": "Each reactant's most favourable overall reaction by itself or with the film, whatever its rate, among the calculated solids and this network's gases, by rev-vdW-DF2's free energy at 300 °C.", "Ir(acac)(CO)2": {"reaction": "Ir(acac)(CO)2(g) → Ir(s) + 13/4 C(s) + 2 CO2(g) + 7/4 CH4(g)", "electronic energy, and free energy at 200, 300 and 400 °C with each gas at 1 bar, in eV": {"rev-vdW-DF2": [-2.57, -4.21, -4.52, -4.82], "r²SCAN+rVV10": [-2.59, -4.23, -4.54, -4.84], "optB88-vdW": [-2.44, -4.08, -4.39, -4.69], "RPBE": [-2.17, -3.81, -4.12, -4.43]}, "agreement": "The functionals agree on the sign at 300 °C, where they differ by up to 0.42 eV, or 10% of its mean size."}, "H2": "none"}, "decomposition_in_the_gas": {"method": "Single points in Gaussian bases in our DFT code, on PBE0-D3(BJ) structures, for the single steps that a search with the learned potential OrbMol-v2 found likeliest. Saddles have transition-state theory's rates, and bonds that break without one a ceiling, from rejoining at every collision. The rates are for 10 Pa of the vapour in 100 Pa of N2, and are forward ones alone, so less is lost where the products rejoin. Surfaces, chains and routes of several steps aren't counted, and can be far faster. Against 5 measured rates of silanes' and aluminium alkyls' eliminations at high pressure, the rates were off by a mean factor of 18.1 in ωB97M-V, 19.8 in PBE0-D3(BJ) and 86.0 in r²SCAN-D4. As free-energy barriers, in ωB97M-V, 8 differences between them of over 0.2 eV (0.68 on average) were 29% off, and 100% had the right sign. So ωB97M-V missed our pass mark (tenfold, with differences under 50% off and 85% right in sign). No transition metal's rate was checked, nor the slowing at low pressure. These rates aren't in the simulation.", "Ir(acac)(CO)2": {"fastest_at_400_°C": "Ir(acac)(CO)2 → Ir(acac)(CO) + CO", "log10 of a ceiling on the calculated channels' forward rate per second at 200, 300 and 400 °C": {"ωB97M-V": [-11.7, -6.4, -2.7], "PBE0-D3(BJ)": [-14.8, -9.0, -5.0], "r²SCAN-D4": [-15.8, -9.8, -5.7], "ωB97M(2)": [-13.8, -8.1, -4.2], "CCSD(T)": [-12.9, -7.4, -3.6]}}, "H2": {"fastest_at_400_°C": "H2 → 2 H", "log10 of a ceiling on the calculated channels' forward rate per second at 200, 300 and 400 °C": {"ωB97M-V": [-39.8, -31.6, -25.8], "PBE0-D3(BJ)": [-38.0, -30.1, -24.5], "r²SCAN-D4": [-39.4, -31.3, -25.6], "ωB97M(2)": [-39.8, -31.6, -25.8], "CCSD(T)": [-40.2, -31.9, -26.1]}}}}, "simulated_growth": {"about": "Simulated every 25 °C. Growth is the metal's atoms a nm² in the last cycle, and counts from 0.15. It's unlimited, as in chemical vapour deposition, if it's over 30 or if a dose of the precursor by itself still deposits over a quarter as much after 200 to 1,900 s of it, on the shared steps, which lack any traps or routes that this cycle's add. That deposit may then still be changing, by tenfold or more. What one reactant deposits otherwise is named at about that share, and etching is a net loss of the metal. Such rates assume an endless supply of gas. Self-limited growth needn't be saturated, since the cycle may clear the residues that stop a reactant by itself. A window is where growth is self-limited, the metal's share of the deposit is within 9 at.% of the film's, the precursor doesn't go on depositing with its residues, and no foreign solid is named. One is named only if it's favoured at the end of every dose (in unlimited growth, of the precursor's), among the elements and the incomplete set of compounds, nearly all binary, that were calculated. The face also has to hold over one atom a nm² of each of its foreign elements, even if only in whole ligands, so a solid may be favoured within a window too. Of several, the one that gains most for each of its atoms is named, though another may be more stable. All four functionals put every checked deposition from a halide, a carbonyl or RuO4 too far uphill, by about half of its enthalpy's mean size, so a lack of growth, or etching, may be false even where they agree.", "doubt": "The precursor's carbon has no sink in the model's main runs, so any that stays shuts the face, and limits the growth by assumption. A lack of deposition by the precursor alone, or a window's upper end, is therefore no sign that it's stable. In the other limit, if its carbon can also become graphite with no barrier, which may be too easy, the precursor alone first goes on depositing at 175 °C in rev-vdW-DF2. Only bare C atoms and chains become graphite, so any other fragments can jam the face, and delay that by over 100 K. Whether rev-vdW-DF2 has a window rests on which adsorbates are assumed to crowd each other.", "rev-vdW-DF2": {"outcomes": {"50 to 100 °C": "no growth of Ir, with solid C favoured", "125 °C": "no growth of Ir", "150 °C": "self-limited growth", "175 to 300 °C": "self-limited growth, with solid C favoured", "325 to 650 °C": "unlimited growth, with solid C favoured"}, "°C": [100, 150, 200, 250, 300, 350, 400], "Ir in a cycle": [0.0057, 0.16, 1.4, 2.8, 2.9, 4.2, 11], "Ir from the precursor alone, with no sink for its carbon": [0, 0.015, 0, 0.018, 0.36, 2.4, 8.9], "Ir from the precursor alone, if its residues can form solids, and its carbon graphite, with no barrier": [0, 0.11, 1.5, 22, 220, 1600, 8200], "C left in broken ligands by its first dose": [6.7, 5.9, 7.4, 13, 13, 8.8, 6.8], "at_125_°C_where_the_cycles_give_no_growth": {"left_on_each_nm2": {"CO*": 8.4}, "most_limiting_step": "CO* → CO(g), in the dose and purge of H2. Its barrier on the bare face is 2.18 eV. Made ten times faster both ways, it raises the growth a few cycles later from 0.043 to 0.14, the most of 16 tried that pile up no residue. Over the last 20 of 200 more cycles the mean growth is 0.14 with that haste, and 0.043 without."}}, "r²SCAN+rVV10": {"outcomes": {"50 °C": "no growth of Ir, with solid C favoured", "75 °C": "no growth of Ir", "100 °C": "no growth of Ir, with solid C favoured", "125 to 150 °C": "no growth of Ir", "175 to 350 °C": "self-limited growth", "375 to 650 °C": "unlimited growth, with solid C favoured"}, "°C": [100, 150, 200, 250, 300, 350, 400], "Ir in a cycle": [0, 0.042, 0.45, 2.4, 3.1, 3.9, 10], "Ir from the precursor alone, with no sink for its carbon": [0, 0.0058, 0, 0, 0.11, 0.95, 7.5], "Ir from the precursor alone, if its residues can form solids, and its carbon graphite, with no barrier": [0, 0.021, 0.37, 4.4, 47, 370, 2200], "C left in broken ligands by its first dose": [7.5, 6.3, 5.0, 8.2, 10, 9.7, 8.7], "at_150_°C_where_the_cycles_give_no_growth": {"left_on_each_nm2": {"CO*": 9.4, "H*": 0.61}, "most_limiting_step": "CO* → CO(g), in the dose and purge of H2. Its barrier on the bare face is 2.43 eV. Made ten times faster both ways, it raises the growth a few cycles later from 0.042 to 0.14, the most of 16 tried that pile up no residue. Over the last 20 of 200 more cycles the mean growth is 0.14 with that haste, and 0.042 without."}}, "optB88-vdW": {"outcomes": {"50 to 125 °C": "no growth of Ir, with solid C favoured", "150 to 325 °C": "self-limited growth, with solid C favoured", "350 to 650 °C": "unlimited growth, with solid C favoured"}, "°C": [100, 150, 200, 250, 300, 350, 400], "Ir in a cycle": [0, 0.16, 1.8, 3.0, 3.0, 3.7, 9.0], "Ir from the precursor alone, with no sink for its carbon": [0, 0.008, 0, 0.0073, 0.21, 1.9, 8.3], "Ir from the precursor alone, if its residues can form solids, and its carbon graphite, with no barrier": [0, 0.12, 2.1, 33, 340, 2400, 12000], "C left in broken ligands by its first dose": [7.3, 6.3, 11, 16, 16, 12, 5.7], "at_125_°C_where_the_cycles_give_no_growth": {"left_on_each_nm2": {"CO*": 8.0}, "most_limiting_step": "CO* → CO(g), in the dose and purge of H2. Its barrier on the bare face is 2.13 eV. Made ten times faster both ways, it raises the growth a few cycles later from 0.04 to 0.12, the most of 21 tried that pile up no residue. Over the last 20 of 200 more cycles the mean growth is 0.12 with that haste, and 0.04 without."}}, "RPBE": {"outcomes": {"50 to 100 °C": "no growth of Ir", "125 °C": "no growth of Ir, with solid C favoured", "150 to 175 °C": "no growth of Ir", "200 to 425 °C": "no growth of Ir, with solid C favoured", "450 to 550 °C": "no growth of Ir", "575 to 650 °C": "self-limited growth"}, "°C": [100, 150, 200, 250, 300, 350, 400], "Ir in a cycle": [0, 0, 0, 0, 0.0084, 0.014, 0.024], "Ir from the precursor alone, with no sink for its carbon": [0, 0, 0, 0, 0, 0, 0], "Ir from the precursor alone, if its residues can form solids, and its carbon graphite, with no barrier": [0, 0.0072, 0.036, 0.32, 0.53, 0.47, 0.38], "C left in broken ligands by its first dose": [0, 0.23, 0.91, 0.76, 0.98, 0.93, 0.73], "at_400_°C_where_the_cycles_give_no_growth": {"left_on_each_nm2": {"C*": 1.1}, "most_limiting_step": "CH3* + H* → CH4*, in the dose and purge of H2. Its barrier on the bare face is 0.69 eV. Made ten times faster both ways, it raises the growth a few cycles later from 0.024 to 0.093, the most of 16 tried that pile up no residue. Over the last 20 of 200 more cycles the mean growth is 0.093 with that haste, and 0.024 without."}}, "rev-vdW-DF2, if every adsorbate crowds every other": {"50 to 125 °C": "no growth of Ir, with solid C favoured", "150 to 300 °C": "self-limited growth, with solid C favoured", "325 to 650 °C": "unlimited growth, with solid C favoured"}}, "one_simulated_cycle": {"about": "Cycle 11 of rev-vdW-DF2's simulation at 150 °C, on each nm². Only the largest amounts are given.", "doses": [{"dose": "Ir(acac)(CO)2", "gases_given_off_less_taken_up": {"CO(g)": 0.48, "H2(g)": 0.24, "Ir(acac)(CO)2(g)": -0.16}, "left_after_its_purge": {"CO*": 7.8, "CH*": 0.19, "CH3C(C)O*": 0.14}}, {"dose": "H2", "gases_given_off_less_taken_up": {"H2(g)": -0.63, "CH4(g)": 0.47, "CO(g)": 0.14}, "left_after_its_purge": {"CO*": 7.8}}]}, "simulated_window_up_to_400_°C": {"rev-vdW-DF2": "150 °C", "r²SCAN+rVV10": "175 to 350 °C", "optB88-vdW": "none", "RPBE": "none", "agreement": "The functionals disagree on whether there is one.", "rev-vdW-DF2, if every adsorbate crowds every other": "none", "what the precursor's own deposition leaves of each window if its carbon can also become graphite with no barrier": {"rev-vdW-DF2": "150 °C", "r²SCAN+rVV10": "175 °C"}, "caveat": "Within rev-vdW-DF2's window, a long dose of the precursor by itself favours solid C. It might go on decomposing on that solid, which the model can't show, so a real window may end far lower.", "solids_within_a_cycle": "At 150 °C rev-vdW-DF2 favours solid C after Ir(acac)(CO)2, by 0.74 eV an atom. The model keeps such atoms on top, for another dose to remove, so a real film may be less pure, or that solid.", "self-limited growth, without the window's other conditions": {"rev-vdW-DF2": "150 to 300 °C", "r²SCAN+rVV10": "175 to 350 °C", "optB88-vdW": "150 to 325 °C", "RPBE": "none"}}}